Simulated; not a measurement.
{"formula": "NbV2Sb", "space_group": "Ama2", "property": "magnetocrystalline anisotropy and orbital moments", "method": {"name": "r²SCAN with spin–orbit coupling, in the projected form, by second variation, summed by tetrahedra, without the spins' canting", "program": "dft", "known_error": "On 20 ferromagnetic metals in our tests, given their measured structures and orders, it had the measured easy direction for 16 and the anisotropy constant within a factor of two for 10, but another order can reverse its sign. r²SCAN has no unique form for spins that can tilt. On 60 random magnets with small cells, in the DFT code but with smearing, older PAW data and coarser k-meshes, the spin–orbit part in its multicollinear form, which we trust less, differed from the projected form's by a median of 21%, and had the other sign for 6."}, "notes": ["The anisotropy is for 0 K, and includes the dipolar energy. We haven't tested the orbital moments against measurements."], "caution": "Some of these results are doubtful; see the notes after them.", "values": {"anisotropy_constant_MJ_per_m3": 0.0002, "anisotropy_energy_meV_per_magnetic_atom": 0.0001, "hard_axis": "c", "direction_is_clear_of_the_k_point_error": false, "orbital_moments_μB": {"spins along a": {"V1": -0.011}, "spins along b": {"V1": -0.011}}}, "structure": {"cell": {"a": 5.037, "b": 7.113, "c": 7.182}, "sites": [["Nb", "4b", 0.25, 0.1239, 0], ["V", "4a", 0, 0, 0.3652], ["V", "4b", 0.25, 0.3702, 0.2532], ["Sb", "4b", 0.25, 0.2369, 0.6216]], "relaxed_in": "r²SCAN", "starting_structure": "a calculated one from the Open Quantum Materials Database"}, "ground_state": {"method": "r²SCAN", "program": "dft", "energy_above_hull_meV_per_atom": 48, "magnetic_order": "antiferromagnetic", "kind_of_order_is_decided_in_this_method": false}, "notes_on_the_results": {"notes": ["In the calculated order, spins are opposed in all of the V1–V1 pairs at 2.52 Å. An element's sites are numbered as they come in the structure. The real crystal's pattern can be another.", "Spin–orbit coupling is added to the collinear state by second variation. In r²SCAN the spin moments within atomic spheres are V1 ±0.59 μB.", "The easiest direction comes out as a. Spins along b cost 0.0001 meV per magnetic atom more, and along c, the hardest, 0.0044. The barrier between the first two is K = 0.0002 MJ/m³, to within about 0.0307 from the k-points and how they are summed. K is too near its error, so which direction is easier isn't settled.", "In meV per magnetic atom, the energy along b less that along a is made of +0.0011 from spin–orbit coupling in second variation with smearing, +0.0027 from removing the smearing and −0.0038 from the dipolar fields between the atoms (without a sample's shape). Half the change in each element's spin–orbit energy is Nb −0.0031, V +0.0061, Sb −0.0016. That splits what two elements cause together equally between them, and would add up to the first part if second order were exact. The shares leave out what removing the smearing adds, so they are at best a rough guide to which element causes the anisotropy.", "Orbital moments are means over a site's atoms, projected on orthogonalised (Löwdin) atomic orbitals, in second variation, and positive where parallel to the atom's spin.", "The elements' parts nearly cancel, so second variation may be far off a self-consistent result.", "The dipolar part is summed over the spin density of the run without spin–orbit coupling. It leaves out each atom's field on itself, taking an atom to be all the points that lie nearest to it. With touching spheres as the atoms, it would be −0.0041 meV per magnetic atom, in place of −0.0038.", "In its projected form, r²SCAN sees the spin density only along the direction that is being tested, so a tilt of the spins away from that direction has no exchange field. Symmetry lets the spins cant when they lie along some of these directions. The projected form leaves out the energy of that canting, which can exceed the whole anisotropy, and reverse its sign.", "The finest k-mesh has 2,304 points. The directions' energies are summed on it by tetrahedra, which have no smearing but converge more slowly with the k-mesh. The density, the spin and orbital moments and the elements' shares have a Gaussian smearing of 0.1 eV. The PAW data and the cutoff, of 429 eV, are the defaults of the DFT code.", "The remaining notes are on the crystal's structure and ground state.", "The magnetic order is undecided, since the lowest states are too close to rank with confidence. DFT often gives a metal weak moments that the real one lacks, so this one's may not be real."]}, "run_times": {"this_property": ["r²SCAN single point (8 atoms, 288 k-points, spin-polarised): 94 s on 4 vCPUs (Intel Xeon).", "NumPy and SciPy, dipolar sum over the spin density: 6 s on 4 vCPUs (Intel Xeon).", "r²SCAN single point with force-theorem magnetic anisotropy, continued from the converged state (8 atoms, 288 k-points, 2,304-point k-mesh for the non-self-consistent bands, spin-polarised): 15 min on 4 vCPUs (Intel Xeon).", "Together these used 67 vCPU-minutes."]}}